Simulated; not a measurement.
{"formula": "Dy2OS2", "space_group": "Pnma", "property": "point defect", "of": {"defect": "S on O's site"}, "method": {"name": "r²SCAN supercell at one k-point, searched from several starting structures in PBEsol, relaxed in VASP, given its energies by single points in our DFT code, corrected for its size, and set against HSE06's band edges", "program": "VASP 6.6.1 for the supercells' structures, with our DFT code for their energies, our DFT code for the band edges and the permittivity, and pydefect 0.10.1 for the correction", "known_error": "This sort of defect wasn't checked systematically, but donors' levels deeper than 0.1 eV were 0.4 eV from measured ones on average, and anion vacancies' 0.6 eV; formation energies were 0.5 eV off for Schottky and Frenkel pairs, nearly all in halides, and a like calculation of neutral oxygen vacancies was 0.8 eV off. All those tests but the oxygen vacancies' had VASP's energies for the supercells, and not our DFT code's. The cells weren't relaxed again in our DFT code, which would usually change the energies only slightly."}, "notes": ["Charges from +2 to −2 were calculated, in a supercell of 80 atoms whose images lie 10.1 Å apart. There, at one mean-value k-point, away from Γ, VASP relaxed 17 defect structures with PBEsol, and then, with r²SCAN, the best at each charge that the defect held. A relaxation stops, often at its first step in the second functional, once it is predicted to gain under 4 meV more in the first or 8 meV in the second, and that gain is counted. One that runs out of steps may have up to 50 meV left. The size correction (after Kumagai and Oba) uses a static permittivity of 15.3 to 18.1 by axis.", "Aligned by the mean electrostatic potential, HSE06's valence-band top lies 0.41 eV below r²SCAN's, and its conduction-band bottom 0.14 eV above r²SCAN's, whose gap is 2.58 eV with the supercell's settings. The 4f electrons of Dy are held in the core, so any band edge, level or trapping that they would bring is left out. Unless it is said below, a deep level stays put while those edges move, so its depth changes by that edge's shift.", "An electron that might trap itself beside it wasn't sought. Only the nearest neighbours are listed, so longer bonds may be left out. HSE06 often makes so wide a gap too narrow, by a few tenths of an eV or, in the widest, by over 2 eV, so levels may lie further from one edge or both than is given, and one just inside the true gap may be missed. The edges' error also passes into the formation energies of charged states, and of those with a shallow or localised carrier.", "The remaining notes are on the crystal's structure and ground state.", "Dy is calculated as trivalent, with its 4f electrons held in the core, so their moment and levels are left out. Its PAW file is pslibrary's, regenerated with an added f projector that was set by agreement with VASP.", "The gap in r²SCAN is usually too narrow, but the 4f levels that are left out, above all Pr's and Tb's, can really lie inside a wide gap, and make the real one narrower still."], "caution": "Some of these results are doubtful; see the notes after them.", "structure": {"cell": {"a": 15.536, "b": 3.796, "c": 6.727}, "sites": [["Dy", "4c", 0.0408, 0.25, 0.2054], ["Dy", "4c", 0.1645, 0.25, 0.7557], ["O", "4c", 0.0307, 0.25, 0.8689], ["S", "4c", 0.3187, 0.25, 0.5454], ["S", "4c", 0.4004, 0.25, 0.0133]], "relaxed_in": "r²SCAN", "starting_structure": "a measured one from the Crystallography Open Database"}, "values": {"host_band_gap_eV": 3.13, "stable_charges": [2, 0], "further_charges_may_be_stable": true, "transition_levels": [{"charges": "+2/0", "above_valence_band_eV": 0.99, "below_conduction_band_eV": 2.14}], "formation_energy_with_fermi_level_at_valence_band_top_eV": {"+2": -0.29, "0": 1.69}, "formation_energy_with_fermi_level_in_mid_gap_eV": 1.69, "growth_for_these_energies": {"favours_the_defect": "most", "chemical_potentials_from_elements_at_0_K_eV": {"S": 0.0, "O": -2.87}, "in_equilibrium_with": ["the phases into which the crystal would decompose, in its place", "solid Dy₂O₂S from the Materials Project", "solid Dy₂S₃ (structure by analogy)"]}}, "ground_state": {"method": "r²SCAN", "program": "our DFT code", "energy_above_hull_meV_per_atom": 12, "magnetic_order_without_4f_moments": "none"}, "notes_on_the_results": {"notes": ["The formation energies and levels are from single points in our DFT code with r²SCAN, at the same k-point, on the structures that VASP relaxed: the perfect cell's and the defect's at charges of +2, +1 and 0, and also as the trapped hole distorts it. The elements' energies are our DFT code's too, as the chemical potentials are. The structures, the spins, the orbitals that decide which states count and the relaxation that follows a capture are VASP's. So are r²SCAN's own gap and band edges above. Any other structure's energy is VASP's, plus the two codes' difference at the nearest of those charges. Our DFT code holds the 4f electrons of Dy in the core too, with an f projector that was set by agreement with VASP.", "The level (+2/0) takes more than one electron at once, but there the charge +1 lies 0.07 eV higher with its hole self-trapped (and its self-interaction taken out), so near that a negative U isn't shown.", "At a charge of 0, it has 4 Dy at 2.53 to 2.57 Å and 2 O at 2.93 Å, where O had 4 Dy at 2.21 to 2.27 Å and 2 O at 2.76 Å. At a charge of +2, it has 1 S at 2.08 Å, where O had 4 Dy at 2.21 to 2.27 Å (of which 4 Dy are now 2.63 to 2.85 Å away), and lies 0.6 Å off the site, and one Dy atom has moved 1.0 Å away from the defect's site.", "These energies put the crystal 12 meV per atom above its competing phases of other formulas, which is within the functional's error, so it is taken as level with them, which narrows the chemical potentials' range or fixes them.", "The following capture's numbers are only for information, and aren't settled, since one of its two states is never stable. At a charge of +1 the defect can capture an electron from the conduction-band bottom, which frees 2.22 eV. The atoms then move, by 5.8 amu^½ Å in mass-weighted distance, and give 0.87 eV to phonons, so the emission peaks at 1.34 eV. Of that relaxation, 0.17 eV is the correction for the cell's size, mostly for the ions' polarisation beyond it. The motion and its forces are only those within the cell. By the forces that set off that motion, the phonons' mean energy is 31 meV, and so the Huang–Rhys factor is 28. That makes the band 0.39 eV wide at half its height in the cold, and 0.53 eV at 300 K. The two states' parabolas cross 0.51 eV up, which is the classical barrier to capture without light. Any error in HSE06's gap passes into these energies. This capture is at the level (+1/0), 0.91 eV above the valence-band top and 2.22 eV below the conduction-band bottom. That isn't among the levels above, since the state at a charge of +1 misses being stable by 0.07 eV where it comes nearest. In that state the hole traps itself. It is shared by two S, which close from 3.19 to 2.77 Å and hold 36% and 26% of its orbital.", "With the Fermi level at the valence-band top, the formation energy is 0.77 eV at a charge of +1. By these runs that charge is never stable.", "O₂ is taken as no richer than at 1000 K and 1 bar, and all else is at 0 K. With the Fermi level less than 0.14 eV above the valence-band top its energy is below zero, so it would form until it had pushed the Fermi level back.", "Another form of this crystal is 3 meV per atom lower, so this one may be unstable to a distortion that this supercell can't hold."]}, "run_times": {"this_property": ["Our DFT code, r²SCAN single point (20 atoms, 24 k-points): 19 s on 4 vCPUs (Intel Xeon).", "Our DFT code, HSE06 single point (20 atoms, 24 k-points): 2.0 min on 16 vCPUs (AMD EPYC).", "Our DFT code, r²SCAN single point with band energies (20 atoms, 64 k-points, bands at 4 k-points): 28 s on 4 vCPUs (Intel Xeon).", "Our DFT code, r²SCAN DFPT Γ-point phonons, permittivity and Born charges with their ground state (20 atoms, 40 k-points, 384-point k-mesh for the field's response in a reduced basis): 12 min on 16 vCPUs (AMD EPYC).", "pydefect, finite-size charge corrections, 23 runs: 1 to 5 s each on 4 vCPUs, summing to 46 s.", "Our DFT code, r²SCAN single point, 5 runs (80 atoms, 1 k-point): from 27 s to 54 s (spin-polarised, charged cell) on 16 vCPUs (Intel Xeon), summing to 3.1 min.", "Our DFT code, r²SCAN single point with band energies (20 atoms, 64 k-points, bands at 14 k-points): 18 s on 16 vCPUs (Intel Xeon).", "Its runs, timed or not, include those on the perfect crystal, and any on an element, but not those behind its hull of competing phases."]}}